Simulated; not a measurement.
{"material": "amorphous SiO₂/largely crystalline HfO₂ with an oxide layer of 75% Lu and 25% Sc", "family": "dipole layers between amorphous silica and largely crystalline hafnia", "design": {"dopant": "Sc", "codopant": "Lu", "share": 75}, "added_cations_1e14_per_cm2": {"Lu": 5.44, "Sc": 1.81}, "method": "Learned potentials made this structure. NEP89 quenched the two films, and PET-MAD relaxed them, and then, with every mass set to 25 u, melted the middle of the stack at 5000 K, held it at 3200 K for 4.5 ps, cooled it to 1400 K in 9 ps and then to 100 K, and relaxed it. r²SCAN at 500 eV (PAW, Γ point, dipole correction) then relaxed it for up to 12 steps, towards 0.12 eV/Å. Atoms tagged 0 stayed where the potentials put them, and those tagged 2 moved as one body. The undoped stacks' and crystalline oxides' values were calculated beforehand in the DFT code, with the same PAW files. A threshold shift is the vacuum step of a blank, which is the same stack with a layer of HfO₂, less this stack's.", "check_against_measurements": "This method missed its check: for six elements, differences between mean shifts were 0.32 V off, where 0.25 was allowed and predicting no change gives 0.44. That supports a large change's direction, and not its size. The other quantities are unchecked. No measured shift was compared for Lu. Measured with Sc alone, in other stacks: −0.05 V for a whole film of its oxide, with fixed charge taken out (Adachi et al., ECS Transactions 11(4), 157, 2007).", "limits": "There is no silicon channel, gate metal or fixed charge, and the layer was put at the interface by hand. The potentials have no explicit long-range electrostatics. PET-MAD's energies favour large dipoles more than r²SCAN's do, so it probably exaggerates differences between layers. The slab's free faces can set its gap. The melt's height is fixed by an assumed volume for each oxide, which the added thickness mostly repeats.", "note": "This is one small glass. Its step scatters from glass to glass by 0.6 to 1.2 V, depending on the layer, so only the mean of many is a prediction. A state's shares are as the DFT code divides it among the atoms, and another division would give other shares.", "zero_of_the_shifts": "The blank only adds HfO₂ to HfO₂, which should shift nothing, yet its vacuum step lies 0.26 ± 0.05 V from that of the stack with no layer, for an unknown cause. So the zero of these shifts is unsure by about that much, and those from the blank were mostly more negative than the measured ones. This layer's mean shift is negative from the blank and positive from the stack with no layer, so the calculation doesn't show which way it moves a threshold.", "threshold_shift_of_all_cells_V": {"mean": -0.256, "standard_error": 0.078, "cells": 124, "mean_from_the_stack_with_no_layer": 0.012}, "r2SCAN": {"vacuum_step_hafnia_less_silica_eV": -1.132, "slab_gap_eV": 4.402, "highest_filled_state_shares": {"Si": 0.0, "O": 0.9, "Hf": 0.03, "Lu": 0.07, "Sc": 0.0}, "lowest_empty_state_shares": {"Si": 0.0, "O": 0.39, "Hf": 0.61, "Lu": 0.0, "Sc": 0.0}, "threshold_shift_V": -0.889, "largest_force_left_eV_per_angstrom": 0.076, "dopants": {"Lu": {"effective_coordination_number": 5.21, "oxygen_bond_angstrom": 2.208, "share_of_its_oxygens_on_Si": 0.32, "share_of_its_oxygens_on_Hf": 0.68}, "Sc": {"effective_coordination_number": 4.33, "oxygen_bond_angstrom": 2.027, "share_of_its_oxygens_on_Si": 0.3, "share_of_its_oxygens_on_Hf": 0.6}}, "Si_O_Si_bridges": 43, "oxygens_on_one_Si": 10, "O_O_bonds": 0}, "structure_from_the_learned_potentials": {"cell_angstrom": [10.5, 10.5, 29.0], "elements": "Si O O Si O O Si O O O O O O O O O O O Si Si O Si O O O O Si Si O O Si O O Si Si O Si O Si Si O O O O Si Si O O O O O O O Si Si O O O Si Si Si O O Si O O O Si O O O Si O Hf Hf O Hf O O O Hf O O Hf O O O O O O Hf Hf Hf O O O O Hf O Hf Hf O O Hf Hf O O Hf O Hf Hf O Hf O Hf O Hf O O O O O Hf O O Hf O O O Hf O O O O O O O O O O O Hf O Hf O O O O Lu O O Sc O Lu Sc O O Lu Lu Lu O O Lu O", "tags": "11011001011100100110111101100100010001010000011110010010001101101000101011122212211221222112121122221112122112222112111122112212112121122122111211111111111111111111", "positions_angstrom": [[2.866, 9.052, 11.052], [3.594, 6.57, 9.996], [6.627, 9.704, 5.557], [6.905, 10.081, 11.964], [8.168, 6.167, 12.426], [6.718, 4.893, 7.751], [4.509, 2.993, 8.464], [5.892, 2.897, 9.274], [7.6, 8.615, 7.849], [10.47, 0.979, 12.431], [3.079, 5.601, 12.516], [6.855, 9.402, 10.454], [5.556, 5.339, 5.414], [1.045, 4.351, 6.074], [3.904, 9.695, 9.982], [8.348, 3.036, 8.414], [1.243, 9.675, 5.688], [7.41, 4.525, 10.473], [1.631, 4.851, 12.548], [0.204, 8.68, 6.464], [3.665, 8.043, 12.012], [2.705, 2.562, 14.553], [1.524, 8.348, 10.378], [9.288, 8.442, 10.064], [4.457, 6.346, 7.533], [7.35, 1.086, 11.679], [4.015, 6.509, 11.573], [7.862, 9.688, 6.634], [9.864, 2.401, 6.377], [1.395, 4.56, 10.932], [4.021, 10.445, 8.574], [7.293, 3.114, 5.966], [2.915, 6.08, 5.441], [0.874, 3.262, 10.069], [3.371, 5.82, 8.596], [4.822, 3.277, 6.885], [7.117, 3.914, 8.995], [5.401, 10.227, 12.655], [1.555, 5.878, 6.33], [7.119, 5.973, 11.209], [3.652, 4.265, 9.014], [3.831, 10.454, 5.453], [1.917, 5.953, 7.911], [3.85, 1.557, 8.663], [6.113, 4.17, 6.412], [1.111, 0.757, 11.315], [5.568, 6.087, 11.745], [0.369, 5.645, 13.224], [2.247, 10.27, 11.937], [1.891, 1.73, 6.306], [5.171, 9.845, 7.592], [9.869, 3.071, 10.541], [8.015, 0.734, 7.122], [0.844, 2.901, 6.811], [4.808, 0.51, 13.95], [9.223, 9.119, 5.956], [2.683, 10.059, 7.738], [0.941, 3.118, 8.424], [0.237, 9.037, 9.644], [7.726, 8.412, 9.503], [2.395, 0.167, 6.251], [1.808, 2.068, 10.71], [3.913, 1.829, 13.701], [8.362, 2.306, 6.943], [0.311, 0.087, 10.067], [4.749, 7.971, 5.534], [0.517, 7.113, 6.073], [4.431, 6.442, 5.919], [7.229, 6.937, 9.902], [0.293, 8.938, 8.071], [7.916, 9.254, 12.963], [5.069, 9.499, 5.993], [3.981, 9.93, 14.898], [6.431, 2.23, 19.413], [8.899, 0.411, 18.016], [3.66, 9.162, 21.767], [4.777, 7.414, 22.056], [6.142, 0.411, 23.528], [2.145, 10.048, 17.484], [3.658, 5.668, 21.767], [4.775, 0.413, 22.053], [10.297, 5.692, 18.004], [1.72, 1.358, 15.083], [7.441, 9.157, 23.156], [3.66, 2.165, 21.765], [10.317, 7.486, 19.935], [8.91, 5.66, 21.767], [6.186, 2.157, 21.569], [8.585, 0.407, 23.578], [8.907, 2.592, 13.84], [6.768, 5.932, 15.959], [2.192, 9.161, 23.16], [1.054, 9.239, 19.382], [3.336, 3.915, 23.579], [10.15, 9.262, 17.914], [5.037, 3.91, 19.781], [8.585, 3.906, 23.577], [4.774, 3.916, 22.053], [8.59, 7.409, 23.584], [7.437, 2.156, 23.154], [3.909, 3.794, 17.678], [7.474, 0.4, 19.507], [8.542, 6.701, 15.183], [2.189, 2.163, 23.155], [2.181, 9.3, 15.629], [0.893, 3.914, 23.529], [8.911, 9.157, 21.767], [6.311, 9.106, 19.416], [7.71, 5.669, 17.758], [10.029, 7.409, 22.059], [10.025, 3.908, 22.054], [0.94, 9.152, 21.576], [7.44, 5.658, 23.156], [10.208, 0.393, 19.914], [3.666, 0.563, 18.443], [3.341, 7.416, 23.586], [0.98, 2.015, 19.52], [7.647, 3.949, 19.645], [5.008, 0.416, 19.959], [2.244, 7.626, 19.206], [6.188, 9.155, 21.572], [6.148, 7.409, 23.53], [1.112, 5.86, 19.452], [3.351, 3.406, 15.801], [6.143, 3.912, 23.528], [2.189, 5.664, 23.159], [2.704, 5.239, 18.391], [0.936, 2.157, 21.571], [5.73, 7.498, 15.578], [9.133, 3.935, 18.095], [6.187, 5.659, 21.571], [6.069, 0.835, 14.945], [0.938, 5.657, 21.574], [0.12, 3.913, 19.855], [7.657, 2.301, 17.739], [3.335, 0.415, 23.578], [8.909, 2.156, 21.764], [7.496, 7.426, 19.656], [0.898, 7.408, 23.535], [0.894, 0.413, 23.529], [9.148, 3.887, 16.129], [6.383, 5.644, 19.42], [4.83, 9.337, 17.879], [10.025, 0.408, 22.054], [2.597, 2.416, 18.427], [8.742, 0.594, 16.0], [7.494, 9.145, 17.646], [4.998, 7.317, 19.763], [7.492, 2.383, 15.545], [2.737, 7.611, 16.296], [5.206, 5.479, 17.548], [3.732, 7.126, 17.931], [6.842, 4.356, 14.825], [8.994, 7.456, 18.151], [8.87, 2.171, 11.888], [5.053, 2.023, 17.845], [1.862, 3.512, 13.505], [9.302, 7.809, 13.537], [9.099, 4.747, 14.188], [10.274, 0.8, 14.552], [10.185, 2.09, 18.007], [2.277, 0.339, 19.886], [6.032, 9.427, 16.077], [0.4, 9.174, 14.594]]}, "structure_after_r2SCAN": {"cell_angstrom": [10.5, 10.5, 29.0], "elements": "Si O O Si O O Si O O O O O O O O O O O Si Si O Si O O O O Si Si O O Si O O Si Si O Si O Si Si O O O O Si Si O O O O O O O Si Si O O O Si Si Si O O Si O O O Si O O O Si O Hf Hf O Hf O O O Hf O O Hf O O O O O O Hf Hf Hf O O O O Hf O Hf Hf O O Hf Hf O O Hf O Hf Hf O Hf O Hf O Hf O O O O O Hf O O Hf O O O Hf O O O O O O O O O O O Hf O Hf O O O O Lu O O Sc O Lu Sc O O Lu Lu Lu O O Lu O", "tags": "11011001011100100110111101100100010001010000011110010010001101101000101011122212211221222112121122221112122112222112111122112212112121122122111211111111111111111111", "positions_angstrom": [[2.811, 9.159, 11.049], [3.615, 6.668, 9.94], [6.627, 9.704, 5.557], [6.788, 10.22, 11.702], [8.227, 6.388, 12.224], [6.718, 4.893, 7.751], [4.509, 2.993, 8.464], [5.896, 2.9, 9.265], [7.6, 8.615, 7.849], [10.326, 1.144, 12.107], [3.178, 5.697, 12.435], [6.685, 9.223, 10.394], [5.556, 5.339, 5.414], [1.045, 4.351, 6.074], [3.867, 9.693, 9.958], [8.348, 3.036, 8.414], [1.243, 9.675, 5.688], [7.377, 4.504, 10.498], [1.63, 5.209, 12.296], [0.204, 8.68, 6.464], [3.625, 8.161, 12.008], [2.576, 2.89, 14.103], [1.445, 8.442, 10.446], [9.249, 8.719, 10.122], [4.457, 6.346, 7.533], [7.456, 1.046, 11.132], [4.066, 6.664, 11.504], [7.862, 9.688, 6.634], [9.864, 2.401, 6.377], [1.522, 4.88, 10.682], [4.021, 10.445, 8.574], [7.293, 3.114, 5.966], [2.915, 6.08, 5.441], [0.932, 3.511, 10.012], [3.371, 5.82, 8.596], [4.822, 3.277, 6.885], [7.117, 3.914, 8.995], [5.26, 10.617, 12.172], [1.555, 5.878, 6.33], [7.16, 6.045, 11.085], [3.652, 4.265, 9.014], [3.831, 10.454, 5.453], [1.917, 5.953, 7.911], [3.85, 1.557, 8.663], [6.113, 4.17, 6.412], [1.114, 0.946, 11.168], [5.633, 6.292, 11.604], [0.437, 6.154, 12.861], [2.212, 10.445, 11.866], [1.891, 1.73, 6.306], [5.171, 9.845, 7.592], [9.932, 3.526, 10.513], [8.015, 0.734, 7.122], [0.844, 2.901, 6.811], [4.662, 0.95, 13.432], [9.223, 9.119, 5.956], [2.683, 10.059, 7.738], [0.941, 3.118, 8.424], [0.239, 9.173, 9.624], [7.735, 8.421, 9.466], [2.395, 0.167, 6.251], [1.806, 2.313, 10.72], [3.713, 2.218, 13.117], [8.362, 2.306, 6.943], [0.49, 0.251, 9.837], [4.749, 7.971, 5.534], [0.517, 7.113, 6.073], [4.431, 6.442, 5.919], [7.434, 6.864, 9.715], [0.293, 8.938, 8.071], [7.628, 9.505, 12.927], [5.069, 9.499, 5.993], [3.954, 10.35, 14.417], [6.399, 2.546, 18.78], [8.85, 0.7, 17.438], [3.629, 9.486, 21.085], [4.747, 7.738, 21.374], [6.112, 0.735, 22.846], [2.157, 10.298, 16.868], [3.628, 5.992, 21.085], [4.744, 0.737, 21.371], [10.32, 5.986, 17.326], [1.68, 1.649, 14.668], [7.41, 9.481, 22.474], [3.629, 2.489, 21.083], [10.292, 7.81, 19.239], [8.88, 5.984, 21.086], [6.156, 2.481, 20.888], [8.554, 0.731, 22.896], [8.796, 2.878, 13.37], [6.729, 6.307, 15.373], [2.162, 9.485, 22.478], [1.039, 9.556, 18.698], [3.305, 4.239, 22.898], [10.143, 9.596, 17.22], [4.999, 4.231, 19.104], [8.554, 4.23, 22.895], [4.744, 4.24, 21.371], [8.559, 7.733, 22.902], [7.407, 2.48, 22.472], [3.912, 4.147, 17.105], [7.433, 0.697, 18.888], [8.638, 7.076, 14.886], [2.159, 2.487, 22.473], [2.163, 9.615, 15.011], [0.863, 4.238, 22.847], [8.881, 9.481, 21.085], [6.283, 9.398, 18.722], [7.71, 5.885, 17.136], [9.998, 7.733, 21.377], [9.994, 4.232, 21.372], [0.91, 9.476, 20.894], [7.409, 5.982, 22.474], [10.182, 0.701, 19.25], [3.687, 0.876, 17.74], [3.311, 7.74, 22.904], [0.989, 2.31, 18.835], [7.617, 4.274, 19.077], [4.972, 0.761, 19.28], [2.228, 7.951, 18.531], [6.158, 9.479, 20.89], [6.117, 7.733, 22.848], [1.099, 6.203, 18.784], [3.319, 3.762, 15.245], [6.113, 4.236, 22.846], [2.159, 5.988, 22.477], [2.714, 5.596, 17.766], [0.906, 2.481, 20.89], [5.779, 7.897, 14.905], [9.138, 4.242, 17.537], [6.157, 5.983, 20.889], [5.946, 1.36, 14.331], [0.907, 5.981, 20.892], [0.1, 4.213, 19.176], [7.691, 2.632, 17.202], [3.305, 0.739, 22.896], [8.879, 2.48, 21.082], [7.483, 7.717, 18.939], [0.868, 7.732, 22.853], [0.863, 0.737, 22.847], [9.207, 4.096, 15.587], [6.39, 5.972, 18.77], [4.893, 9.694, 17.167], [9.995, 0.732, 21.372], [2.625, 2.744, 17.801], [8.462, 0.837, 15.423], [7.514, 9.436, 17.017], [4.973, 7.662, 19.101], [7.367, 2.774, 15.049], [2.706, 7.906, 15.615], [5.205, 5.86, 16.89], [3.724, 7.483, 17.254], [6.885, 4.744, 14.257], [8.999, 7.741, 17.373], [8.742, 2.394, 11.483], [5.087, 2.37, 17.156], [1.543, 3.84, 13.227], [9.311, 8.171, 13.205], [9.23, 5.023, 13.742], [10.168, 1.199, 14.216], [10.208, 2.336, 17.318], [2.269, 0.654, 19.192], [6.27, 9.835, 15.299], [0.298, 9.553, 14.125]]}, "run_times": ["melt and quench of 2 cells with the learned potential PET-MAD, 64 runs (164 atoms): 2,024 to 5,140 s each on 4 vCPUs (AMD EPYC, Intel Xeon).", "r²SCAN relaxation, 128 runs (164 atoms): 130 to 1,020 s each on 16 vCPUs (AMD EPYC, Intel Xeon).", "HSE06 single point, 4 runs (164 atoms): 425 to 596 s each on 16 vCPUs (AMD EPYC)."]}